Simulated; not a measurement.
{"formula": "Ca2RhPd3As4", "space_group": "P-4m2", "property": "optical response and colour of a metal", "method": {"name": "r²SCAN", "program": "dft", "known_error": "In our tests on 21 metals, its reflectance near 633 nm missed the measured one by 4 percentage points in the median, but by 19 to 28 in copper, TiN and AuAl₂, and in an earlier test by 38 in VN."}, "notes": ["The spectrum is that of independent particles, without local fields or spin–orbit coupling. The free electrons' damping isn't calculated, but taken as 0.1 eV. The transitions between bands are smeared by 0.1 eV, and their lifetimes, which would smooth peaks and dips, are left out.", "A reflectance is a flat surface's at normal incidence, and the colour is that of its mirror reflection in daylight. They and ε are means over polarisations. The film is free-standing and has that mean ε, and the sunlight is AM1.5G. The sphere is far smaller than the wavelength, and a value for a range is a mean over photon energy. The dip is the lowest clear local minimum from 390 to 750 nm, and its place is only rough.", "The lowest plasmon is taken as the first energy at which ε₁ rises through zero with an ε₂ under 2, or under 5 if that zero is sharp. The strongest peak of energy loss can lie far higher. Over 8 eV ε₁ often grazes zero, so the plasmon can be many eV wide, and another zero could have counted. Its energy hasn't been tested against measurement."], "values": {"unscreened_plasma_energy_of_free_electrons_eV": 3.85, "least_unscreened_plasma_energy_over_polarisations_eV": 3.07, "polarisation_of_plasmon_and_onset": "across c", "lowest_plasmon_eV": 14.89, "interband_onset_eV": null, "reflectance_percent": {"450 nm": 31, "550 nm": 50, "633 nm": 63, "650 nm": 64}, "permittivity_at_633_nm": {"ε1": -7.8, "ε2": 11}, "dip_in_reflectance": {"wavelength_nm": 440, "reflectance_percent": 30}, "interband_ε2": {"0.5 eV": 73, "0.75 eV": 49, "1 eV": 34, "1.25 eV": 24, "1.5 eV": 20, "2 eV": 10, "3 eV": 8.1, "5 eV": 7.2}, "plasmonic_quality_−ε1/ε2_at_633_nm": 0.71, "colour_CIELAB": {"L*": 77, "a*": 2, "b*": 22, "C*": 22}, "sunlight_absorbed_by_an_opaque_piece_percent": 40, "daylight_through_a_10_nm_film_percent": 44, "width_of_hyperbolic_range_eV": 0.0, "absorption_of_a_small_sphere_in_water_um2_per_um3": {"400 to 700 nm": 28, "700 to 1350 nm": 5.4}, "mean_interband_ε2_from_800_to_2500_nm": 37}, "structure": {"cell": {"a": 4.289, "c": 10.223}, "sites": [["Ca", "2g", 0, 0.5, 0.2499], ["Rh", "1a", 0, 0, 0], ["Pd", "1b", 0.5, 0.5, 0], ["Pd", "2g", 0, 0.5, 0.6331], ["As", "1c", 0.5, 0.5, 0.5], ["As", "1d", 0, 0, 0.5], ["As", "2g", 0, 0.5, 0.8709]], "relaxed_in": "r²SCAN", "starting_structure": "a calculated one from the Alexandria database"}, "ground_state": {"method": "r²SCAN", "program": "dft", "energy_above_hull_meV_per_atom": 82, "magnetic_order": "none"}, "notes_on_the_results": {"notes": ["The free electrons' plasma energy is 3.85 eV (4.2 across c and 3.1 along c). The plasmon is given for light polarised across c, where the crystal conducts best. That polarisation's ε₁ first rises through zero at 2.59 eV, but with an ε₂ of 5.4 that is too damped to count as a plasmon. The lowest zero that is sharp, or has little loss, is the plasmon at 14.89 eV.", "Up to 8 eV, the mean ε₂ of the transitions between bands has a local peak of 8.4 at 3.1 eV. For light polarised across c, the ε₂ of the transitions between bands is already over 1 at 0.3 eV, the lowest energy that is looked at, so no onset is given. A clear window, in which it stays under 1 just above the plasmon, is looked for only where the plasmon lies under 5 eV.", "Between 0.5 and 5 eV, a small sphere of it in water absorbs with its most prominent peak at 2.53 eV, where its cross-section for each volume is 38 μm² per μm³ and ε is −0.91 + 5.7i for the polarisation that absorbs most. By 5 eV that cross-section has risen further, to 47. The sphere's plasmon needs ε₁ near −3.5 and a small ε₂.", "From 6.35 eV to 6.73 eV, ε₁ is negative for one polarisation and positive for another, and that is the widest of several such stretches. But to count as hyperbolic it has to be larger in size than ε₂ in both, and no such range is 0.05 eV wide. Within that stretch it comes nearest at 6.57 eV, where ε is 0.31 + 5.7i across c and −0.30 + 5.5i along c."]}, "run_times": {"this_property": ["r²SCAN single point with independent-particle optics (10 atoms, 294 k-points, 147-point k-mesh for the optics, 163 bands, k·p interpolation between the k-points): 1.7 min on 4 vCPUs (AMD EPYC)."]}}